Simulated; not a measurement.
{"formula": "CaCo2Si2N", "space_group": "I4/mmm", "property": "Bader charges", "method": {"name": "r²SCAN, with Bader's analysis of the density", "program": "our DFT code", "known_error": "In our tests on over 100 crystals, our DFT code's and VASP's mean charges of an element differed by 0.01 e in the median, and by about 0.3 e at most, in perchlorates, where our DFT code's match a calculation with all the electrons."}, "notes": ["A Bader charge is not an oxidation state: in a salt it's usually smaller, and in an alloy it also counts how the atoms share the space.", "Our own script averages the atoms' charges, and gives any maximum of the density on a bond between two like atoms of a non-metal or metalloid to those atoms.", "Electrons between the atoms, as in an electride, count as an atom's unless the density has a maximum there."], "caution": "The crystal's structure or ground state is in some doubt; see the notes after the results.", "values": {"mean_charges_e": {"Ca": 1.49, "Co": -0.64, "Si": 1.06, "N": -2.33}, "mean_basin_volumes_Å3": {"Ca": 12.6, "Co": 14.8, "Si": 11.2, "N": 16.5}}, "structure": {"cell": {"a": 3.711, "c": 11.766}, "sites": [["Ca", "2a", 0, 0, 0], ["Co", "4d", 0, 0.5, 0.25], ["Si", "4e", 0, 0, 0.3533], ["N", "2b", 0, 0, 0.5]], "relaxed_in": "r²SCAN", "starting_structure": "a calculated one, made by putting other elements into a structure from the Materials Project or the Crystallography Open Database and relaxing it with the learned potential PET-OMat"}, "ground_state": {"method": "r²SCAN", "program": "our DFT code", "energy_above_hull_meV_per_atom": 61, "magnetic_order": "ferromagnetic", "kind_of_order_is_decided_in_this_method": false}, "notes_on_the_results": {"notes": ["The remaining notes are on the crystal's structure and ground state.", "The magnetic order is undecided, since the lowest states are too close to rank with confidence. DFT often gives a metal weak moments that the real one lacks, so this one's may not be real."]}, "run_times": {"this_property": ["Our DFT code, r²SCAN single point with Bader charges (6 atoms, 1,200 k-points, spin-polarised): 56 s on 4 vCPUs (AMD EPYC)."]}}